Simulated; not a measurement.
{"formula": "CuIn4AlSe8", "space_group": "P-42m", "property": "electric field gradients and quadrupole couplings", "method": {"name": "r²SCAN+rVV10", "program": "dft", "known_error": "In our tests on 74 crystals, 83 quadrupole couplings of various elements lay typically 10% from the measured ones, and within 25% four times in five, though small ones can be far off."}, "notes": ["The gradients are for atoms at rest. Vzz is the tensor's principal value of largest size. A coupling is the size of eQVzz/h, for the isotope's tabulated quadrupole moment Q (Stone, IAEA, INDC(NDS)-0833, 2021). A site's number counts its element's sites in the structure's order.", "Spin–orbit coupling is left out, which can move the gradients at and beside In. In our tests it moved some heavy elements' by next to nothing, and Bi's in Bi₂Se₃ by over half.", "The remaining notes are on the crystal's structure and ground state.", "r²SCAN+rVV10 puts Cu's and Ag's filled d levels too high, so such a compound's gap is typically 0.6 to 1.1 eV too narrow, and can close."], "caution": "Some of these results are doubtful; see the notes after them.", "structure": {"cell": {"a": 5.789, "c": 11.211}, "sites": [["Cu", "1a", 0, 0, 0], ["In", "4m", 0, 0.5, 0.2447], ["Al", "1b", 0.5, 0.5, 0.5], ["Se", "4n", 0.2436, 0.2436, 0.3952], ["Se", "4n", 0.2562, 0.2562, 0.8927]], "relaxed_in": "r²SCAN+rVV10", "starting_structure": "a calculated one, made by putting other elements into a structure from the Materials Project or the Crystallography Open Database and relaxing it with the learned potential PET-OMat"}, "values": {"sites": {"Cu": {"Vzz_1e21_V_per_m2": -0.89, "asymmetry": 0.0, "Vzz_axis": "along c", "isotope": "63Cu", "quadrupole_coupling_size_MHz": 4.74, "highest_NQR_line_MHz": 2.37}, "In": {"Vzz_1e21_V_per_m2": -7.12, "asymmetry": 0.95, "isotope": "115In", "quadrupole_coupling_size_MHz": 133, "highest_NQR_line_MHz": 20.4}, "Al": {"Vzz_1e21_V_per_m2": 0.63, "asymmetry": 0.0, "isotope": "27Al", "quadrupole_coupling_size_MHz": 2.25, "highest_NQR_line_MHz": 0.674}, "Se1": {"Vzz_1e21_V_per_m2": -14.2, "asymmetry": 0.05}, "Se2": {"Vzz_1e21_V_per_m2": -25.2, "asymmetry": 0.36}}}, "ground_state": {"method": "r²SCAN+rVV10", "program": "dft", "energy_above_hull_meV_per_atom": 8, "magnetic_order": "none"}, "notes_on_the_results": {"notes": ["By Löwdin's projections, Cu's d orbitals hold 9.81 electrons, and dxy + dx²−y² − (dxz + dyz)/2 − dz² is −0.04, with z along the axis of Vzz. These counts move charge from anions to cations, so they compare only between sites with like neighbours, and to about 0.03 electron. A positive imbalance makes Vzz more positive, but uneven p orbitals, which aren't counted, often outweigh it.", "Where the asymmetry is near 1, Vzz's sign and axis say little."]}, "run_times": {"this_property": ["r²SCAN+rVV10 single point with electric field gradients (14 atoms, 100 k-points): 33 s on 4 vCPUs (AMD EPYC).", "r²SCAN+rVV10 single point (14 atoms, 100 k-points): 45 s on 4 vCPUs (AMD EPYC).", "Together these used 5.2 vCPU-minutes."]}}